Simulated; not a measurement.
{"formula": "FeAuSn2", "space_group": "P-3m1", "property": "magnetic ground state among collinear orders", "method": {"name": "r²SCAN", "program": "dft", "known_error": "On metals of V to Ni other than oxides and halides in our tests, it told rightly whether a magnet has a net moment or is an antiferromagnet in 82 of 96, made strong magnets' net moments 14% too large on average, and gave moments to 13 of 22 that have no magnetic order. Its competing phases and elements may have used any of our builds. Put on one zero, their energies agreed within 0.13 meV per atom in nine of ten, but about one magnetic run in fifty ended in another state."}, "notes": ["The moments are spins alone, and a site's is that within a sphere whose radius is about 0.4 of its atom's shortest bond.", "The values with spin–orbit coupling rest on a further run, with no atom moved and the spins started along c. All the others leave it out.", "r²SCAN puts the magnetic metals Cr, Fe and Co too low in energy beside many of their compounds, so one that has been made can seem unstable, most of all where that element is among its competing phases. r²SCAN puts grey tin, the reference for Sn, about 0.1 eV per atom too far below white tin, the metal (against the real difference in Mehl et al., arXiv:2010.07168). So a metal's formation energy can be about 0.1 eV too high for each Sn atom, as our fit to measured intermetallics also finds, with a wide scatter. That changes its energy above the hull only where elemental Sn is a competing phase.", "Plain r²SCAN's moments in the antiferromagnetic metals that we tested were about right where the measured ones are large, but 1 to 2 μB too high where those are about 2 μB or less. Plain r²SCAN also gives moments, small or large, to many metals that have no magnetic order."], "caution": "Some of these results are doubtful; see the notes after them.", "structure": {"cell": {"a": 4.253, "c": 5.281}, "sites": [["Fe", "1a", 0, 0, 0], ["Au", "1b", 0, 0, 0.5], ["Sn", "2d", "1/3", "2/3", 0.2222]], "relaxed_in": "r²SCAN", "starting_structure": "a guess, made by putting other elements into another crystal's structure, and relaxing or resizing it with learned potentials"}, "values": {"magnetic_order": "antiferromagnetic", "kind_of_order_is_decided_in_this_method": true, "net_moment_μB_per_formula_unit": 0.0, "site_moments_μB": {"Fe": [2.64, -2.64]}, "with_spin_orbit": {"sizes_of_spin_moments_μB": {"Fe": 2.65}}, "without_it_on_the_same_k_points": {"sizes_of_spin_moments_μB": {"Fe": 2.65}}, "list_of_orders": [{"order": "spins opposed in 2/3 of the Fe–Fe pairs at 4.23 Å, none at 5.35 Å and 1/3 at 7.32 Å", "energy_meV_per_magnetic_atom": -66}, {"order": "the ground state's order (spins opposed in 2/3 of the Fe–Fe pairs at 4.23 Å, none at 5.35 Å and 2/3 at 7.32 Å)", "energy_meV_per_magnetic_atom": -63}, {"order": "spins opposed in 2/3 of the Fe–Fe pairs at 4.23 Å, all at 5.35 Å and 1/3 at 7.32 Å", "energy_meV_per_magnetic_atom": -47}, {"order": "spins opposed in 2/3 of the Fe–Fe pairs at 4.23 Å, all at 5.35 Å and 2/3 at 7.32 Å", "energy_meV_per_magnetic_atom": -39}, {"order": "parallel spins", "energy_meV_per_magnetic_atom": 0}]}, "ground_state": {"method": "r²SCAN", "program": "dft", "energy_above_hull_meV_per_atom": 94}, "notes_on_the_results": {"notes": ["By their coarse meshes of k-points, the list's energies can be several meV off.", "Spins are opposed in 2/3 of the Fe–Fe pairs at 4.25 Å and in none at 5.28 Å. The spins form alternating (100) layers, 3.7 Å apart.", "This is the lowest state found from seven collinear starts. The list's distances and energies, per Fe, are from rougher runs with fewer k-points, on the structure relaxed from parallel spins. With the two compared states relaxed and with the full k-points, this state lies 63 meV per Fe below parallel spins. The order that is lowest in the list ends 0.4 meV per Fe above this one. The list leaves out further states, from +8.9 up.", "By our own fit to the orders' energies, the Fe–Fe pairs at 4.23 Å favour opposed spins, yet this order has 1/3 of them parallel. So a non-collinear order, which this search leaves out, may be lower.", "In its magnetic order, a distortion strains the crystal by up to 0.9% and shifts atoms by up to 0.02 Å, which is averaged out in the structure that is given."]}}